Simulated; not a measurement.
{"formula": "CoTe2", "space_group": "P6_3mc", "property": "band gap", "method": {"name": "HSE06, without phonons or spin–orbit coupling, but for the values that name the coupling", "program": "dft", "known_error": "In our tests HSE06 closed several narrow gaps, of up to 0.3 eV, and an optical one of 0.75 eV. A zero can also be false where the real crystal has a lower symmetry."}, "notes": ["The calculation keeps the crystal's symmetry, so it could miss a gap that needs orbitals or charges to order, or atoms to pair."], "values": {"band_gap_eV": 0.0, "band_gap_with_spin_orbit_eV": 0.0}, "measured": ["Measured on CoTe2 (Pnnm): band gap 0 eV (a metal, no gap)."], "structure": {"cell": {"a": 3.708, "c": 11.582}, "sites": [["Co", "2b", "1/3", "2/3", 0], ["Te", "2a", 0, 0, 0.1169], ["Te", "2b", "1/3", "2/3", 0.3836]], "relaxed_in": "r²SCAN+rVV10", "starting_structure": "a calculated one from the Open Quantum Materials Database"}, "ground_state": {"method": "r²SCAN+rVV10", "program": "dft", "energy_above_hull_meV_per_atom": 35, "band_gap_eV": 0.0, "band_gap_with_spin_orbit_eV": 0.0, "magnetic_order": "none"}, "notes_on_the_results": {"notes": ["When HSE06 is made self-consistent with spin–orbit coupling, there is still no gap.", "The remaining notes are on the crystal's structure and ground state.", "The crystal's relaxation began in space group Cmc2_1 with 6 atoms in the primitive cell, and ended within 0.03 Å of the higher symmetry of space group P6_3mc.", "The crystal lies 35 meV per atom above another structure of this formula, a measured one (COD 1011357) in space group Pnnm."]}, "run_times": {"this_property": ["HSE06 single point with band energies (6 atoms, 128 k-points, bands at 6 k-points): 43 s on 16 vCPUs (Intel Xeon).", "HSE06 single point (6 atoms, 128 k-points): 23 s on 16 vCPUs (Intel Xeon).", "r²SCAN+SOC single point with band energies (6 atoms, 225 k-points, with a search for the band edges over many further k-points): 19 s on 16 vCPUs (Intel Xeon).", "HSE06+SOC single point with band energies (6 atoms, 128 k-points, bands at 1 k-point): 3.9 min on 16 vCPUs (Intel Xeon).", "r²SCAN single point, 2 runs (6 atoms): 11 s (72 k-points) and 38 s (648 k-points) on 4 vCPUs (Intel Xeon).", "r²SCAN single point with band energies (6 atoms, 324 k-points, bands at 274 k-points): 16 s on 16 vCPUs (Intel Xeon).", "Together these used 92 vCPU-minutes."]}}